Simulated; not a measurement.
{"formula": "Pr2Ni2Sn", "space_group": "Immm", "property": "relaxed structure and formation energy", "method": {"name": "r²SCAN", "program": "our DFT code", "known_error": "On compounds of trivalent lanthanides with 4f in the core in our tests, it missed measured volumes by 1.5% and five formation enthalpies by 0.1 eV per atom on average. Its competing phases and elements may have used one too. Put on one zero, their energies agreed within 0.13 meV per atom in nine of ten, but about one magnetic run in fifty ended in another state."}, "notes": ["A learned potential took the relaxation's first steps, and DFT finished it. No distortion of lower symmetry was looked for, except any that an order of spins or orbitals brings, so the crystal may be unstable against one.", "The values with spin–orbit coupling rest on a further run, with no atom moved. All the others leave it out. The coupling's change in the states at the Fermi level is from a coarse mesh of k-points, which in our tests left it up to 0.06 per eV per atom off.", "The hull is built from a list of measured and predicted phases of these elements, in the same method. Most of those were relaxed by a learned potential and then loosely by DFT, which in a few left the potential's cell as it was.", "The states at the Fermi level are averaged over about 0.1 eV.", "The formation energy is relative to double hcp Pr, ferromagnetic fcc Ni and grey Sn.", "Pr is calculated as trivalent, with its 4f electrons held in the core, so their moment and levels are left out. Its PAW file is pslibrary's, regenerated with an added f projector that was set by agreement with VASP.", "Holding 4f in the core leaves false steps in formation energy from one lanthanide to the next. The energy above the hull mostly cancels these steps. r²SCAN puts grey tin, the reference for Sn, about 0.1 eV per atom too far below white tin, the metal (against the real difference in Mehl et al., arXiv:2010.07168). So a metal's formation energy can be about 0.1 eV too high for each Sn atom, as our fit to measured intermetallics also finds, with a wide scatter. That changes its energy above the hull only where elemental Sn is a competing phase. A frozen 4f shell overstates the lanthanides' contraction. In our r²SCAN tests against measured cells, insulators' volumes were typically 2% too large with Pr or Nd and 1 to 2% too small with Dy to Tm, against 0.5% too large with Y, La or Lu.", "Its values with spin–orbit coupling are our DFT code's without it, plus the changes that VASP finds in r²SCAN, since our DFT code can't add it with our PAW files that hold 4f electrons in the core."], "values": {"formation_energy_eV_per_atom": -0.494, "energy_above_hull_meV_per_atom": 48, "band_gap_eV": 0.0, "states_at_fermi_level_per_eV_per_atom": 0.67, "unenhanced_sommerfeld_coefficient_mJ_per_K2_per_mol_of_atoms": 1.57, "density_g_per_cm3": 7.9, "volume_Å3_per_atom": 21.78, "magnetic_order_without_4f_moments": "none", "formation_energy_with_spin_orbit_eV_per_atom": -0.494, "band_gap_with_spin_orbit_eV": 0.0, "states_at_fermi_level_with_spin_orbit_per_eV_per_atom": 0.67, "dimensions_of_bonding": 3, "is_polar": false, "nearest_neighbours_Å": {"Ni–Ni": 2.41, "Ni–Sn": 2.74, "Pr–Ni": 3.05}, "neighbours": {"Pr": "6 Ni (4 at 3.05 and 2 at 3.09 Å), 4 Sn (2 at 3.37 and 2 at 3.39 Å) and 5 Pr (1 at 3.52 and 4 at 3.70 Å)", "Ni": "1 Ni at 2.41 Å, 2 Sn at 2.74 Å and 6 Pr (4 at 3.05 and 2 at 3.09 Å)", "Sn": "4 Ni at 2.74 Å and 8 Pr (4 at 3.37 and 4 at 3.39 Å) [distorted icosahedron]"}, "lowest_mixture_of_other_formulas": [{"formula": "Pr4Sn3", "space_group": "I-43d", "share_of_atoms": 0.467, "formation_energy_eV_per_atom": -0.891, "structure_is_by_analogy": true}, {"formula": "Pr2Ni7", "space_group": "R-3m", "share_of_atoms": 0.4, "formation_energy_eV_per_atom": -0.231, "structure_is_from": "the Materials Project"}, {"formula": "PrNi2", "space_group": "P6/mmm", "share_of_atoms": 0.133, "formation_energy_eV_per_atom": -0.248, "structure_is_from": "Alexandria"}], "energy_above_that_mixture_meV_per_atom": 48}, "structure": {"cell": {"a": 4.351, "b": 5.735, "c": 8.731}, "sites": [["Pr", "4i", 0, 0, 0.2983], ["Ni", "4g", 0, 0.2895, 0], ["Sn", "2b", 0, 0.5, 0.5]], "relaxed_in": "r²SCAN", "before_relaxation": {"source": "a calculated one from the Materials Project", "space_group": "Immm", "cell": {"a": 4.368, "b": 5.742, "c": 8.674}, "sites": [["Pr", "4i", 0, 0, 0.2974], ["Ni", "4g", 0, 0.2903, 0], ["Sn", "2b", 0, 0.5, 0.5]]}}, "notes_on_the_results": {"notes": ["Another structure of this formula, one built by analogy with a form of Tb₂Ni₂Sn, in space group P4/mbm, lies 29 meV per atom above the crystal.", "The relaxed crystal is itself among the listed phases, one from the Materials Project, and the Materials Project or the COD lists a sample in its space group.", "No lower state came from starting with parallel or opposed spins."]}, "run_times": {"relaxation_and_ground_state": ["Our DFT code, r²SCAN single point, 9 runs: from 9 s (5 atoms, 288 k-points, light settings) to 19 s (10 atoms, 144 k-points, spin-polarised, light settings) on 4 vCPUs (AMD EPYC), summing to 2.1 min.", "Our DFT code, r²SCAN single point, 2 runs (10 atoms, 144 k-points, spin-polarised, light settings): 10 s each on 16 vCPUs (AMD EPYC).", "Our DFT code, r²SCAN relaxation (5 atoms, 432 k-points, 6 steps): 13 s on 4 vCPUs (AMD EPYC).", "Our DFT code, r²SCAN single point with band energies (5 atoms, 576 k-points, bands at 322 k-points): 17 s on 4 vCPUs (AMD EPYC)."]}}